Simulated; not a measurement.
{"formula": "CoZrSbO6", "space_group": "P4_2nm", "property": "Bader charges", "method": {"name": "r²SCAN+U (U = 2.3 eV on Co), with Bader's analysis of the density", "program": "our DFT code", "known_error": "In our tests on over 100 crystals, our DFT code's and VASP's mean charges of an element differed by 0.01 e in the median, and by about 0.3 e at most, in perchlorates, where our DFT code's match a calculation with all the electrons."}, "notes": ["A Bader charge is not an oxidation state: in a salt it's usually smaller, and in an alloy it also counts how the atoms share the space.", "Our own script averages the atoms' charges, and gives any maximum of the density on a bond between two like atoms of a non-metal or metalloid to those atoms.", "The values leave out spin–orbit coupling.", "The remaining notes are on the crystal's structure and ground state.", "In our tests on oxides, the gap in r²SCAN with a U missed measured ones by 0.5 eV on average, and was about as often too wide as too narrow.", "r²SCAN+U can choose the wrong magnetic order, or give one to a crystal that really has none."], "structure": {"cell": {"a": 4.704, "c": 9.405}, "sites": [["Co", "2a", 0, 0, 0], ["Zr", "2a", 0, 0, 0.3307], ["Sb", "2a", 0, 0, 0.6681], ["O", "4c", 0.1878, 0.1878, 0.832], ["O", "4c", 0.2008, 0.2008, 0.5089], ["O", "4c", 0.2029, 0.2029, 0.1654]], "relaxed_in": "r²SCAN+U (U = 2.3 eV on Co)", "starting_structure": "a calculated one from the Alexandria database"}, "values": {"mean_charges_e": {"Co": 1.81, "Zr": 2.73, "Sb": 3.09, "O": -1.27}, "mean_basin_volumes_Å3": {"Co": 7.9, "Zr": 10.0, "Sb": 8.9, "O": 12.9}}, "ground_state": {"method": "r²SCAN+U", "program": "our DFT code", "energy_above_hull_meV_per_atom": 79, "magnetic_order": "antiferromagnetic", "kind_of_order_is_decided_in_this_method": false}, "run_times": {"this_property": ["Our DFT code, r²SCAN+U single point with Bader charges (36 atoms, 90 k-points, spin-polarised): 1.7 min on 16 vCPUs (AMD EPYC)."]}}